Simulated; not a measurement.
{"formula": "MgGa2Te4", "space_group": "P-42m", "property": "lattice thermal conductivity", "of": {"temperature_K": 600}, "method": {"name": "the phonons' Boltzmann equation with three-phonon, four-phonon and isotope scattering, and wave-like tunnelling between branches, on forces from r²SCAN+rVV10", "program": "The DFT code, phono3py 4.13 and FourPhonon 1.3, with our own scripts for the force constants", "known_error": "In our test of r²SCAN near 300 K on 44 crystals that are bonded in three dimensions, it lay typically 13% above single crystals' measured values and 50% above polycrystals', and one in ten was off by a factor of 2."}, "notes": ["The crystal is taken as perfectly ordered, and any mixing of its elements on one kind of site, as in a solid solution, would usually lower the conductivity, and greatly if their masses differ widely.", "The conductivity is a mean over directions, for the perfect lattice as it is at 0 K, whether or not that survives to this temperature.", "The force constants were fitted to the forces in 148 randomly displaced supercells, with Born charges found by perturbation theory with r²SCAN.", "The strongest bonds set the cubic forces' share, which says little of a loosely held atom.", "The carriers' medians are weighted by the heat that each mode carries, and that of the free path needn't be the product of the other two. These medians follow whichever modes still carry the heat, so more scattering can raise them.", "Branches are counted from the lowest at each wavevector.", "The phonons' mesh has 1,859 wavevectors, and a listed mode's share of the heat is that of all its equivalent wavevectors together. The modes nearest Γ also stand for the longer waves that the mesh misses, so their shares, and those of the lowest frequencies, depend on the mesh. The four-phonon rates are sampled at random, so the lifetime and share of a mode that is scattered mostly that way can be far off.", "Tunnelling between branches is in the conductivity, and is left out of the shares of the heat and of the medians.", "Wavevectors q are in the reciprocal axes of the conventional cell.", "The values leave out spin–orbit coupling.", "The remaining notes are on the crystal's structure and ground state.", "Without spin–orbit coupling, a narrow gap in r²SCAN+rVV10 of a compound of Sb, Te, Hg or Tl can be too wide as well as too narrow.", "With spin–orbit coupling a gap in r²SCAN+rVV10 is usually too narrow, so it needn't be nearer the real one than the gap without."], "caution": "The crystal's structure or ground state is in some doubt; see the notes after the results.", "values": {"conductivity_W_per_m_K": 2.6, "conductivity_by_axis_W_per_m_K": {"a": 3.1, "b": 3.1, "c": 1.6}, "isotopically_pure_conductivity_W_per_m_K": 2.7, "conductivity_in_100_nm_grains_W_per_m_K": 1.9, "conductivity_by_axis_within_one_100_nm_grain_W_per_m_K": {"a": 2.3, "b": 2.3, "c": 1.1}, "frequency_below_which_heat_is_carried_in_100_nm_grains_cm-1": {"50%": 41, "90%": 84}, "percent_of_heat_by_the_lowest_three_branches_in_100_nm_grains": 65, "lattice_thermal_diffusivity_mm2_per_s": 2.0, "isochoric_heat_capacity_MJ_per_m3_K": 1.29, "heat_carriers": {"median_free_path_nm": 26, "median_speed_km_per_s": 1.6, "median_lifetime_ps": 15, "percent_of_heat_capacity_that_carries_half_the_heat": 2.3}, "frequency_below_which_heat_is_carried_cm-1": {"50%": 35, "90%": 77}, "percent_of_heat_by_frequency_cm-1": {"0 to 10": 4, "10 to 20": 16, "20 to 30": 17, "30 to 40": 22, "40 to 50": 12, "50 to 60": 8, "60 to 70": 7, "70 to 80": 5, "80 to 90": 2, "90 to 100": 2, "over 100": 5}, "percent_of_heat_by_branch": {"1": 26, "2": 25, "3": 22, "4": 4, "5": 4, "6": 5, "7 to 21": 15}, "modes_that_carry_the_most_heat": [{"branch": 3, "at": "q = (1/13, 0, 0)", "equivalent_wavevectors": 4, "frequency_cm-1": 14, "speed_km_per_s": 3.2, "lifetime_ps": 85, "percent_of_heat": 2.4}, {"branch": 2, "at": "q = (1/13, 0, 0)", "equivalent_wavevectors": 4, "frequency_cm-1": 11, "speed_km_per_s": 2.4, "lifetime_ps": 130, "percent_of_heat": 2.2}, {"branch": 3, "at": "q = (1/13, 0, 1/11)", "equivalent_wavevectors": 8, "frequency_cm-1": 21, "speed_km_per_s": 3.0, "lifetime_ps": 37, "percent_of_heat": 1.7}, {"branch": 1, "at": "q = (1/13, 0, 1/11)", "equivalent_wavevectors": 8, "frequency_cm-1": 10, "speed_km_per_s": 1.5, "lifetime_ps": 130, "percent_of_heat": 1.6}, {"branch": 3, "at": "q = (0, 0, 1/11)", "equivalent_wavevectors": 2, "frequency_cm-1": 14, "speed_km_per_s": 2.9, "lifetime_ps": 120, "percent_of_heat": 1.6}, {"branch": 2, "at": "q = (1/13, 0, 1/11)", "equivalent_wavevectors": 8, "frequency_cm-1": 15, "speed_km_per_s": 2.3, "lifetime_ps": 53, "percent_of_heat": 1.5}, {"branch": 3, "at": "q = (2/13, 1/13, 1/11)", "equivalent_wavevectors": 16, "frequency_cm-1": 38, "speed_km_per_s": 3.1, "lifetime_ps": 19, "percent_of_heat": 1.4}, {"branch": 1, "at": "q = (2/13, 1/13, 0)", "equivalent_wavevectors": 8, "frequency_cm-1": 15, "speed_km_per_s": 2.8, "lifetime_ps": 48, "percent_of_heat": 1.4}], "heat_capacity_weighted_anharmonic_linewidth_percent_of_frequency": 2.0, "cubic_forces_at_classical_thermal_displacements_percent_of_harmonic": 28, "four_phonon_percent_of_heat_carrying_phonons_scattering": 19, "tunnelling_percent_of_conductivity": 3}, "structure": {"cell": {"a": 5.962, "c": 6.263}, "sites": [["Mg", "1a", 0, 0, 0], ["Ga", "2f", 0.5, 0, 0.5], ["Te", "4n", 0.2722, 0.2722, 0.2463]], "relaxed_in": "r²SCAN+rVV10", "starting_structure": "a calculated one from the Alexandria database"}, "ground_state": {"method": "r²SCAN+rVV10", "program": "dft", "energy_above_hull_meV_per_atom": 20, "magnetic_order": "none"}, "notes_on_the_results": {"notes": ["The conductivity would be 25% higher without four-phonon scattering, and 3% lower in the relaxation-time approximation.", "Our own correction for the longest sound waves, which phono3py's mesh samples poorly, gives 7% of the conductivity.", "The grains' walls are taken to scatter every phonon. The conductivity in grains includes 0.08 W/(m K) of tunnelling, which was calculated again with the walls' scattering added to the modes' widths. The values by axis within one grain include tunnelling.", "Tunnelling isn't calculated again for the mean values without four-phonon scattering and with one isotope of each element, but is held at 0.08 W/(m K).", "By the fitted force constants, the lowest optical mode at Γ is 56 cm⁻¹, moving the atoms mostly perpendicular to c, with 76% of its kinetic energy on Te and 15% on Ga; and the lowest mode of the waves that double the cell, at A, is 21 cm⁻¹, moving the atoms mostly perpendicular to c, with 71% of its kinetic energy on Te and 29% on Ga. Under 40 cm⁻¹ the fit can be off by tens of cm⁻¹, and can hide a weak instability. A mode can be low because its atoms are heavy, so these shares needn't show which atom is held most loosely.", "A separate calculation of its harmonic spectrum, by frozen waves, found no imaginary mode at its own wavevectors.", "The remaining notes are on the crystal's structure and ground state.", "The crystal lies 20 meV per atom above another structure of this formula, one built by analogy with a form of ZnGa₂Te₄, in space group I-4."]}, "run_times": {"this_property": ["Drawing of randomly displaced supercells: 1 s on 4 vCPUs (AMD EPYC).", "r²SCAN+rVV10 single point, 88 runs: from 5 s (28 atoms, 2×2×2 k-mesh) to 33 s (35 atoms, 9 k-points) on 16 vCPUs, summing to 21 min.", "r²SCAN+rVV10 single point, 64 runs: from 18 s (21 atoms, 2×2×2 k-mesh) to 52 s (21 atoms, 12 k-points) on 4 vCPUs (Intel Xeon), summing to 33 min.", "r²SCAN DFPT permittivity and Born charges with their ground state (7 atoms, 96 k-points, 448-point k-mesh for the density and further k-points of its own for the field's response): 72 s on 16 vCPUs (Intel Xeon).", "phono3py and FourPhonon, phonon Boltzmann transport with three-phonon scattering and randomly sampled four-phonon processes, after a fit of force constants to given forces (7 atoms, 1,859 three-phonon q-points): 3.8 min on 16 vCPUs (AMD EPYC).", "Together these used 9.1 vCPU-hours."]}}